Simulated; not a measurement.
{"formula": "Ca3WO6", "space_group": "R-3", "property": "point defect", "of": {"defect": "interstitial H"}, "method": {"name": "DD-RSH-CAM supercell at one k-point, with the atoms held where r²SCAN left them after a search in PBEsol, and corrected for its size", "program": "VASP 6.6.1, with our DFT code for the band gap and the permittivities, and pydefect 0.10.1 for the correction"}, "notes": ["Charges from +1 to −1 were calculated, in a supercell of 80 atoms whose images lie 11.0 Å apart. There, at one mean-value k-point, away from Γ, VASP relaxed twelve defect structures with PBEsol, and then, with r²SCAN, the best at each charge that the defect held. A relaxation stops, often at its first step in the second functional, once it is predicted to gain under 4 meV more in the first or 8 meV in the second, and that gain is counted. One that runs out of steps may have up to 50 meV left. The size correction (after Kumagai and Oba) uses a static permittivity of 12.3 to 14.2 by axis.", "Only its likeliest places were calculated, so a lower one may have been missed. Only the nearest neighbours are listed, so longer bonds may be left out.", "The remaining notes are on the crystal's structure and ground state.", "In a wide-gap oxide of Ti, V, Nb, Ta, Mo or W, the gap in r²SCAN is typically 0 to 15% below the measured edge of absorption, by our tests."], "caution": "Some of these results are doubtful; see the notes after them.", "values": {"host_band_gap_eV": 6.45, "stable_charges": [1, 0, -1], "transition_levels": [{"charges": "+1/0", "above_valence_band_eV": 4.9, "below_conduction_band_eV": 1.55}, {"charges": "0/-1", "above_valence_band_eV": 5.92, "below_conduction_band_eV": 0.53}]}, "structure": {"cell": {"a": 9.358, "c": 10.968}, "sites": [["Ca", "18f", 0.0415, 0.2697, 0.2057], ["W", "3a", 0, 0, 0], ["W", "3b", 0, 0, 0.5], ["O", "18f", 0.0261, 0.1773, 0.896], ["O", "18f", 0.0275, 0.1852, 0.4039]], "relaxed_in": "r²SCAN", "starting_structure": "a calculated one from the Alexandria database"}, "ground_state": {"method": "r²SCAN", "program": "our DFT code", "energy_above_hull_meV_per_atom": 0, "magnetic_order": "none"}, "notes_on_the_results": {"notes": ["VASP then ran DD-RSH-CAM on four of the defect's structures and on the perfect cell, with the atoms held. Those are the states that were stable in r²SCAN or might become so, and the hybrid hasn't tested any other charge. The valence-band top is the perfect cell's highest level, moved by r²SCAN's step from its k-point to the true top, and the gap of 6.4 eV is DD-RSH-CAM's by our DFT code. These values leave out spin–orbit coupling, which narrows the ground state's gap by 0.07 eV. DD-RSH-CAM's share of exact exchange falls from 100% at short range to 27% at long range, which is the inverse of the crystal's electronic permittivity, and is half way between at 0.3 Å. Where a band edge is made of d levels whose shell isn't full, DD-RSH-CAM's gap can be far too wide: by 1 to 3 eV in the monoxides from MnO to NiO (Liu et al., 2020, J. Phys.: Condens. Matter 32, 015502). In our tests it is 0.7 eV too wide in TiO₂, whose shell is empty, and in LiCoO₂, whose cobalt has no moment, it is 6.5 eV where HSE06 gives 4.2.", "As the Fermi level rises through the gap, the defect's charge goes from +1 to 0, then −1. (+1/0) lies 4.90 eV above the valence-band top and 1.55 eV below the conduction-band bottom. (0/−1) lies 5.92 eV above the valence-band top and 0.53 eV below the conduction-band bottom.", "Counting from the valence-band top, the study from r²SCAN's energies, in HSE06's gap of 4.9 eV, has (+1/0) at 3.64 eV; (0/−1) unsettled at 4.56 eV. That puts (+1/0) 1.24 eV below HSE06's conduction-band bottom. That study's energy at a charge of 0 isn't plain r²SCAN's, whose self-interaction tends to spread a carrier. The trapped electron's energy is taken from its orbital, as calculated in the same structure without that carrier.", "At a charge of +1, it has 1 O at 0.97 Å. At a charge of 0, with one unpaired electron and 81% of the atoms' spin on one W, it has 1 O at 0.97 Å. At a charge of −1, it has 4 Ca at 2.23 to 2.32 Å and 6 O at 2.39 to 2.70 Å.", "With self-interaction taken out, the study in r²SCAN traps an electron 1.24 eV from the conduction-band bottom, at a charge of 0. Methods can differ by half an eV or more on such a carrier, even on one structure.", "In the study in r²SCAN, the last electron at a charge of −1 is bound hardly more deeply, if at all, than one that traps itself in the perfect crystal, which gains 0.63 eV with its self-interaction avoided. So it may belong or pass to the host, and that charge may not be stable."], "on_the_method": {"known_error": "This sort of defect wasn't checked systematically, but donors' levels deeper than 0.1 eV were 0.4 eV from measured ones on average, and anion vacancies' 0.2 eV."}}, "run_times": {"this_property": ["Our DFT code, r²SCAN DFPT permittivity and Born charges with their ground state (20 atoms, 54 k-points, further k-points of its own for the field's response): 12 s on 16 vCPUs (AMD EPYC).", "Our DFT code, RPA@r²SCAN dielectric matrix at one q-point with its ground state (20 atoms, 4 k-points, 1,157 empty bands, 150 eV screening cutoff): 27 s on 16 vCPUs (AMD EPYC).", "Our DFT code, DD-RSH-CAM single point (20 atoms, 3×3×3 k-mesh): 36 s on 16 vCPUs (AMD EPYC).", "Our DFT code, DD-RSH-CAM's screened stand-in single point with band energies (20 atoms, 3×3×3 k-mesh, bands at 2 k-points): 62 s on 16 vCPUs (AMD EPYC).", "Our DFT code, r²SCAN single point (20 atoms, 54 k-points): 12 s on 4 vCPUs (AMD EPYC).", "Our DFT code, HSE06 single point with band energies (20 atoms, 3×3×3 k-mesh, bands at 2 k-points): 48 s on 16 vCPUs (AMD EPYC).", "Our DFT code, r²SCAN single point with band energies (20 atoms, 81 k-points, bands at 4 k-points): 12 s on 4 vCPUs (AMD EPYC).", "Our DFT code, r²SCAN DFPT Γ-point phonons, permittivity and Born charges with their ground state (20 atoms, 54 k-points, further k-points of its own for the field's response): 42 s on 16 vCPUs (AMD EPYC).", "pydefect, finite-size charge corrections, 22 runs: 2 to 3 s each on 4 vCPUs (Intel Xeon), summing to 50 s.", "Its runs, timed or not, include those on the perfect crystal, and the semilocal search for the defect's structures."]}}